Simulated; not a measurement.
{"formula": "CuSn2", "space_group": "Pnma", "property": "plasma frequency and Fermi velocity", "method": {"name": "r²SCAN", "program": "The DFT code and BoltzTraP2 26.3.1", "known_error": "In our tests on 28 metals, its plasma frequencies missed the measured ones by 13% in the median and were mostly too high, most of all in the magnets Fe and FeSn, at 1.7 and 2.6 times the measured."}, "notes": ["BoltzTraP2 interpolated the bands from 6647 irreducible k-points. The sums over the Fermi surface are at 300 K, without spin–orbit coupling. The plasma frequency is Drude's, unscreened. All electrons are taken to have one mean free path λ, which isn't calculated. Correlations that make electrons heavier are left out.", "The remaining notes are on the crystal's structure and ground state.", "r²SCAN puts grey tin, the reference for Sn, about 0.1 eV per atom too far below white tin, the metal (against the real difference in Mehl et al., arXiv:2010.07168). So a metal's formation energy can be about 0.1 eV too high for each Sn atom, as our fit to measured intermetallics also finds, with a wide scatter. That changes its energy above the hull only where elemental Sn is a competing phase."], "caution": "The crystal's structure or ground state is in some doubt; see the notes after the results.", "structure": {"cell": {"a": 5.364, "b": 4.116, "c": 11.614}, "sites": [["Cu", "4c", 0.1285, 0.25, 0.0293], ["Sn", "4c", 0.1223, 0.25, 0.4084], ["Sn", "4c", 0.3913, 0.25, 0.6855]], "relaxed_in": "r²SCAN", "starting_structure": "a calculated one from the Open Quantum Materials Database"}, "values": {"plasma_frequency_eV": 6.58, "rms_fermi_velocity_1e5_m_per_s": 9.81, "resistivity_times_mean_free_path_1e-16_ohm_m2": 11.8, "lowest_plasma_frequency_eV": 6.08, "highest_plasma_frequency_eV": 7.18, "resistivity_times_mean_free_path_along_best_axis_1e-16_ohm_m2": 10.1, "resistivity_times_mean_free_path_along_worst_axis_1e-16_ohm_m2": 14.0}, "ground_state": {"method": "r²SCAN", "program": "dft", "energy_above_hull_meV_per_atom": 118, "magnetic_order": "none"}, "notes_on_the_results": {"notes": ["The plasma frequency is 7.18 eV along a, 6.43 along b and 6.08 along c, with a root mean square of 6.58. On their own k-mesh, these sums have 0.37 states per eV and atom at the Fermi level.", "The resistivity times λ is 10.1 × 10⁻¹⁶ Ω m² along a, 11.9 along b and 14.0 along c, with a harmonic mean of 11.8.", "The remaining notes are on the crystal's structure and ground state.", "Another structure of this formula, one from Alexandria in space group R-3m, lies 25 meV per atom below the crystal."]}, "run_times": {"this_property": ["r²SCAN single point with band energies, 18 runs (12 atoms, 180 k-points): from 16 s (bands at 64 k-points) to 94 s (bands at 1,107 k-points) on 16 vCPUs, summing to 13 min.", "BoltzTraP2, band interpolation and Boltzmann transport, 5 runs (12 atoms, 10 bands): from 15 s (64 irreducible k-points) to 61 s (2,400 irreducible k-points) on 4 vCPUs (AMD EPYC), summing to 2.2 min.", "BoltzTraP2, band interpolation and Boltzmann transport (12 atoms, 10 bands, 6,647 irreducible k-points): 2.4 min on 32 vCPUs (Intel Xeon).", "Together these used 4.8 vCPU-hours."]}}